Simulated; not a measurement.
{"formula": "MoMn4Ru", "space_group": "F-43m", "property": "orbital make-up of the electronic states", "method": {"name": "r²SCAN, with Löwdin's projections of the states", "program": "our DFT code", "known_error": "In our tests on 61 crystals, our DFT code and VASP agreed within 0.05 eV on a centre and 1 point on a share nine times in ten, but another choice of orbitals often changes a share by 10 to 60% of itself, and typically moves a centre by 0.1 eV, or by 0.3 for an early metal's d and 0.7 for a metal's p."}, "notes": ["Our DFT code projects the states on free atoms' orbitals, made orthogonal by Löwdin's method, and our own script averages over energy, so counts and shares are approximate.", "A shell's centre is the mean energy of the middle 80% of its filled states, over all its element's atoms, and its marks are the means around their 10% and 90% points. Its count includes its share of the bonds, so a formally empty shell has one too.", "Energies are from the Fermi level, and states are counted down to −12 eV, or −17 for Mo 4d. A shell may have gaps between its marks, so its centre is a mean and needn't be a level. Weight in a distant band can pull a mark far out, and the centre too.", "Densities of states are of both spins, and are converged to about 5%, except beside narrow peaks and in dips. Those at the Fermi level are averaged over about 0.1 eV, so beside a steep edge they take in its tail.", "The rest of the states lies in shells that aren't named, such as most elements' outer s, or in no orbital, as between the atoms. Most metals' empty p shells aren't projected on, so their neighbours' counts and shares take in part of that weight.", "The remaining notes are on the crystal's structure and ground state.", "r²SCAN can give a metal moments that are too large, or that the real one lacks, and can choose the wrong order."], "caution": "The crystal's structure or ground state is in some doubt; see the notes after the results.", "structure": {"cell": {"a": 6.825}, "sites": [["Mo", "4a", 0, 0, 0], ["Mn", "16e", 0.6245, 0.6245, 0.6245], ["Ru", "4c", 0.25, 0.25, 0.25]], "relaxed_in": "r²SCAN", "starting_structure": "a calculated one from the Alexandria database"}, "values": {"filled_shells": {"Mo 4d": {"electrons_per_atom": 5.4, "centre_eV": -2.33, "lower_mark_eV": -4.8, "upper_mark_eV": -0.5}, "Mn 3d": {"electrons_per_atom": 5.7, "centre_eV": -3.04, "lower_mark_eV": -4.8, "upper_mark_eV": -0.9}, "Ru 4d": {"electrons_per_atom": 7.4, "centre_eV": -2.64, "lower_mark_eV": -4.7, "upper_mark_eV": -0.8}}, "states_at_the_fermi_level_per_eV_per_atom": 0.98, "mean_states_per_eV_per_atom_in_ranges_from_the_fermi_level": {"−1.5 to 0 eV": 0.94, "−0.3 to 0 eV": 0.79, "0 to 0.3 eV": 1.01, "0 to 1.5 eV": 1.13}, "shares_at_the_fermi_level_percent": {"Mn 3d": 60, "Ru 4d": 16, "Mo 4d": 14, "the rest": 11}, "states_at_the_fermi_level_per_eV_per_atom_of_its_element": {"Mo 4d": 0.83, "Mn 3d": 0.88, "Ru 4d": 0.92}}, "ground_state": {"method": "r²SCAN", "program": "our DFT code", "energy_above_hull_meV_per_atom": 235, "magnetic_order": "antiferromagnetic"}, "notes_on_the_results": {"notes": ["Within 1.5 eV of the Fermi level the density of states, per eV and atom and averaged over about 0.1 eV, is highest (1.35) at +0.75 eV. Within 1.5 eV of the Fermi level it is lowest (0.60) at −0.30 eV.", "The remaining notes are on the crystal's structure and ground state.", "In its magnetic order, a distortion strains the crystal by up to 0.8% and shifts atoms by up to 0.07 Å, which is averaged out in the structure that is given."]}, "run_times": {"this_property": ["Our DFT code, r²SCAN single point with density of states (12 atoms, 320 k-points, 1,960-point k-mesh for the density of states, spin-polarised): 88 s on 16 vCPUs (AMD EPYC)."]}}